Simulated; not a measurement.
{"formula": "BaSrZn2O2Se2", "space_group": "P3m1", "property": "effective masses", "method": {"name": "r²SCAN without spin–orbit coupling or phonons, as the bare bands' conductivity masses, averaged over each edge's carriers at 300 K", "program": "The DFT code and BoltzTraP2 26.3.1", "known_error": "In our tests against HSE06 with spin–orbit coupling, r²SCAN's mean masses were 8% off for the electrons of 12 semiconductors and 13% off for the holes of nine, which were mostly too light."}, "notes": ["A carrier's mass is the harmonic mean over directions.", "The distance to the next band is the least at one k-point, among the states within 0.1 eV of the edge.", "The remaining notes are on the crystal's structure and ground state.", "The gap in r²SCAN is typically 20 to 30% too narrow, by our tests."], "structure": {"cell": {"a": 4.091, "c": 12.048}, "sites": [["Ba", "1a", 0, 0, 0], ["Sr", "1b", "1/3", "2/3", 0.4996], ["Zn", "1c", "2/3", "1/3", 0.2891], ["Zn", "1c", "2/3", "1/3", 0.7716], ["O", "1c", "2/3", "1/3", 0.4456], ["O", "1c", "2/3", "1/3", 0.9285], ["Se", "1a", 0, 0, 0.6974], ["Se", "1b", "1/3", "2/3", 0.2145]], "relaxed_in": "r²SCAN", "starting_structure": "a calculated one from the Open Quantum Materials Database"}, "values": {"electron_mass_mₑ": 0.23, "electron_masses_by_direction_mₑ": {"in the ab plane": 0.18, "along c": 0.53}, "electron_density_of_states_mass_mₑ": 0.25, "effective_density_of_conduction_states_at_300_K_per_cm3": 3.1e+18, "conduction_bottom_at": "Γ", "distance_to_the_next_conduction_band_eV": 0.29, "hole_mass_mₑ": 1.0, "hole_masses_by_direction_mₑ": {"in the ab plane": 0.78, "along c": 3.2}, "hole_density_of_states_mass_mₑ": 1.8, "effective_density_of_valence_states_at_300_K_per_cm3": 6.2e+19, "valence_top_at": "Γ", "distance_to_the_next_valence_band_eV": 0.0}, "ground_state": {"method": "r²SCAN", "program": "dft", "energy_above_hull_meV_per_atom": 24, "magnetic_order": "none"}, "notes_on_the_results": {"notes": ["Two bands meet at the valence top."]}, "run_times": {"this_property": ["r²SCAN single point with band energies, 4 runs (8 atoms, 72 k-points): from 13 s (bands at 46 k-points) to 25 s (bands at 50 k-points) on 4 vCPUs (AMD EPYC), summing to 76 s.", "r²SCAN single point with band energies, 2 runs (8 atoms, 72 k-points, bands at 320 k-points): 14 to 17 s each on 16 vCPUs (AMD EPYC).", "BoltzTraP2, band interpolation and Boltzmann transport (8 atoms, 7 bands, 200 irreducible k-points): 26 s on 4 vCPUs (Intel Xeon).", "Together these used 15 vCPU-minutes."]}}